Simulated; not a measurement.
{"series": "Pt adatoms at a close-packed step of metals' bcc (110) faces", "what_changes": "the substrate's metal", "about": "These values are gathered from the members' own records, and the series may have further members that aren't given here. A pair of members is compared in the methods that have both. The methods disagree on it if two put it in opposite orders, each by more than any stated margin, and it's otherwise too close to tell if one is within that margin. Signs are counted likewise. A percentage is null where the mean size is within the margin. Agreement between methods doesn't show that they're right.", "quantities": [{"quantity": "barrier for hopping along the step's foot, in eV", "methods_and_checks": ["Plane-wave PAW in the DFT code. Sites and paths were searched on a learned potential that was corrected to each member's first method, and were converged in every semilocal one, while any hybrid's values are single points. The steps lie only four to six rows apart, and wider terraces weren't tried. That, the slab's thinness and its k-mesh can each move a small value by a large part of itself. A barrier for hopping is the highest saddle on the lowest route that was found from the adatom's lowest site to a copy of it, less that site's energy. Against 5 measured barriers along steps, r²SCAN+rVV10's median error is 35% (0.27 eV), and against 10 measured Ehrlich–Schwoebel barriers it is 0.15 eV (120% of their mean size), with 0.68 eV the worst. PBEsol's are 39% and 136%, and RPBE's 30% and 98%. Always guessing the median measured value would err by 18% and 0.05 eV (44%), so both miss our marks. It was noticed afterwards that one measured descent probably counts from a trap at the step's brink. Counted so, r²SCAN+rVV10's median error falls to 0.10 eV (85%), which still misses. Real steps have kinks, at which descent can be easier."], "members": [{"member": "V(110)", "note": "Its own record lists a doubt.", "PBEsol": 0.458, "r²SCAN+rVV10": 0.484, "RPBE": 0.421}, {"member": "Fe(110)", "RPBE": 0.415, "r²SCAN+rVV10": 0.454}, {"member": "Nb(110)", "note": "Its own record lists a doubt.", "PBEsol": 0.556, "r²SCAN+rVV10": 0.544, "RPBE": 0.503}, {"member": "Mo(110)", "note": "Its own record lists a doubt.", "r²SCAN+rVV10": 0.483, "PBEsol": 0.478, "RPBE": 0.386}, {"member": "Ta(110)", "note": "Its own record lists a doubt.", "PBEsol": 0.638, "r²SCAN+rVV10": 0.632, "RPBE": 0.563}, {"member": "W(110)", "note": "Its own record lists a doubt.", "r²SCAN+rVV10": 0.5, "PBEsol": 0.48, "RPBE": 0.395}], "agreement": {"margin": 0.02, "RPBE against r²SCAN+rVV10": {"on_each_member's_sign": {"agree": 6, "disagree": 0}, "on_each_pair's_order": {"agree": 9, "disagree": 1, "too_close_to_tell": 5}, "mean_difference": -0.069, "mean_absolute_difference_as_percent_of_the_mean_size": 13.4, "mean_absolute_difference_in_changes_between_members_as_percent_of_their_mean_size": 46.3}, "PBEsol against r²SCAN+rVV10": {"on_each_member's_sign": {"agree": 5, "disagree": 0}, "on_each_pair's_order": {"agree": 7, "disagree": 0, "too_close_to_tell": 3}, "mean_difference": -0.0066, "mean_absolute_difference_as_percent_of_the_mean_size": 2.6, "mean_absolute_difference_in_changes_between_members_as_percent_of_their_mean_size": 28.5}}}, {"quantity": "Ehrlich–Schwoebel barrier, by a hop, in eV", "methods_and_checks": ["Plane-wave PAW in the DFT code. Sites and paths were searched on a learned potential that was corrected to each member's first method, and were converged in every semilocal one, while any hybrid's values are single points. The steps lie only four to six rows apart, and wider terraces weren't tried. That, the slab's thinness and its k-mesh can each move a small value by a large part of itself. An Ehrlich–Schwoebel barrier is the descent's saddle less that of the terrace's hop. Against 5 measured barriers along steps, r²SCAN+rVV10's median error is 35% (0.27 eV), and against 10 measured Ehrlich–Schwoebel barriers it is 0.15 eV (120% of their mean size), with 0.68 eV the worst. PBEsol's are 39% and 136%, and RPBE's 30% and 98%. Always guessing the median measured value would err by 18% and 0.05 eV (44%), so both miss our marks. It was noticed afterwards that one measured descent probably counts from a trap at the step's brink. Counted so, r²SCAN+rVV10's median error falls to 0.10 eV (85%), which still misses. Real steps have kinks, at which descent can be easier."], "members": [{"member": "V(110)", "note": "Its own record lists a doubt.", "PBEsol": 1.01, "r²SCAN+rVV10": 1.151, "RPBE": 0.875}, {"member": "Nb(110)", "note": "Its own record lists a doubt.", "PBEsol": 0.674, "r²SCAN+rVV10": 0.705, "RPBE": 0.523}, {"member": "Mo(110)", "note": "Its own record lists a doubt.", "r²SCAN+rVV10": 0.274, "PBEsol": 0.297, "RPBE": 0.151}, {"member": "Ta(110)", "note": "Its own record lists a doubt.", "PBEsol": 0.625, "r²SCAN+rVV10": 0.642, "RPBE": 0.456}, {"member": "W(110)", "note": "Its own record lists a doubt.", "r²SCAN+rVV10": 0.097, "PBEsol": 0.144, "RPBE": 0.014}], "agreement": {"margin": 0.02, "all methods": {"on_each_member's_sign": {"agree": 4, "disagree": 0, "too_close_to_tell": 1}, "on_each_pair's_order": {"agree": 10, "disagree": 0}}, "r²SCAN+rVV10 against PBEsol": {"on_each_member's_sign": {"agree": 5, "disagree": 0}, "on_each_pair's_order": {"agree": 10, "disagree": 0}, "mean_difference": 0.0238, "mean_absolute_difference_as_percent_of_the_mean_size": 9.4, "mean_absolute_difference_in_changes_between_members_as_percent_of_their_mean_size": 20.4}, "RPBE against PBEsol": {"on_each_member's_sign": {"agree": 4, "disagree": 0, "too_close_to_tell": 1}, "on_each_pair's_order": {"agree": 10, "disagree": 0}, "mean_difference": -0.146, "mean_absolute_difference_as_percent_of_the_mean_size": 26.6, "mean_absolute_difference_in_changes_between_members_as_percent_of_their_mean_size": 4.5}}}, {"quantity": "Ehrlich–Schwoebel barrier, by exchange, in eV", "methods_and_checks": ["Plane-wave PAW in the DFT code. Sites and paths were searched on a learned potential that was corrected to each member's first method, and were converged in every semilocal one, while any hybrid's values are single points. The steps lie only four to six rows apart, and wider terraces weren't tried. That, the slab's thinness and its k-mesh can each move a small value by a large part of itself. An Ehrlich–Schwoebel barrier is the descent's saddle less that of the terrace's hop. Against 5 measured barriers along steps, r²SCAN+rVV10's median error is 35% (0.27 eV), and against 10 measured Ehrlich–Schwoebel barriers it is 0.15 eV (120% of their mean size), with 0.68 eV the worst. PBEsol's are 39% and 136%, and RPBE's 30% and 98%. Always guessing the median measured value would err by 18% and 0.05 eV (44%), so both miss our marks. It was noticed afterwards that one measured descent probably counts from a trap at the step's brink. Counted so, r²SCAN+rVV10's median error falls to 0.10 eV (85%), which still misses. Real steps have kinks, at which descent can be easier."], "members": [{"member": "V(110)", "note": "Its own record lists a doubt.", "PBEsol": 0.056, "r²SCAN+rVV10": -0.029, "RPBE": 0.073}, {"member": "Fe(110)", "RPBE": 0.046, "r²SCAN+rVV10": 0.011}, {"member": "Nb(110)", "note": "Its own record lists a doubt.", "PBEsol": 0.168, "r²SCAN+rVV10": 0.174, "RPBE": 0.353}, {"member": "Mo(110)", "note": "Its own record lists a doubt.", "r²SCAN+rVV10": 0.424, "PBEsol": 0.365, "RPBE": 0.477}, {"member": "Ta(110)", "note": "Its own record lists a doubt.", "PBEsol": 0.316, "r²SCAN+rVV10": 0.344, "RPBE": 0.489}], "agreement": {"margin": 0.02, "RPBE against r²SCAN+rVV10": {"on_each_member's_sign": {"agree": 3, "disagree": 1, "too_close_to_tell": 1}, "on_each_pair's_order": {"agree": 8, "disagree": 1, "too_close_to_tell": 1}, "mean_difference": 0.103, "mean_absolute_difference_as_percent_of_the_mean_size": 52.3, "mean_absolute_difference_in_changes_between_members_as_percent_of_their_mean_size": 30.7}, "PBEsol against r²SCAN+rVV10": {"on_each_member's_sign": {"agree": 3, "disagree": 1}, "on_each_pair's_order": {"agree": 6, "disagree": 0}, "mean_difference": -0.002, "mean_absolute_difference_as_percent_of_the_mean_size": 18.3, "mean_absolute_difference_in_changes_between_members_as_percent_of_their_mean_size": 29.7}}}, {"quantity": "energy at the step's foot, from the terrace, in eV", "methods_and_checks": ["Plane-wave PAW in the DFT code. Sites and paths were searched on a learned potential that was corrected to each member's first method, and were converged in every semilocal one, while any hybrid's values are single points. The steps lie only four to six rows apart, and wider terraces weren't tried. That, the slab's thinness and its k-mesh can each move a small value by a large part of itself. It is negative where the step's foot binds the adatom more strongly than the terrace does. It wasn't checked against measurements."], "members": [{"member": "V(110)", "note": "Its own record lists a doubt.", "PBEsol": -0.591, "r²SCAN+rVV10": -0.395, "RPBE": -0.361}, {"member": "Fe(110)", "RPBE": -0.372, "r²SCAN+rVV10": -0.407}, {"member": "Nb(110)", "note": "Its own record lists a doubt.", "PBEsol": -0.6, "r²SCAN+rVV10": -0.556, "RPBE": -0.39}, {"member": "Mo(110)", "note": "Its own record lists a doubt.", "r²SCAN+rVV10": -0.422, "PBEsol": -0.47, "RPBE": -0.267}, {"member": "Ta(110)", "note": "Its own record lists a doubt.", "PBEsol": -0.51, "r²SCAN+rVV10": -0.498, "RPBE": -0.309}, {"member": "W(110)", "note": "Its own record lists a doubt.", "r²SCAN+rVV10": -0.288, "PBEsol": -0.331, "RPBE": -0.129}], "agreement": {"margin": 0.02, "RPBE against r²SCAN+rVV10": {"on_each_member's_sign": {"agree": 6, "disagree": 0}, "on_each_pair's_order": {"agree": 9, "disagree": 3, "too_close_to_tell": 3}, "mean_difference": 0.123, "mean_absolute_difference_as_percent_of_the_mean_size": 28.8, "mean_absolute_difference_in_changes_between_members_as_percent_of_their_mean_size": 70.4}, "PBEsol against r²SCAN+rVV10": {"on_each_member's_sign": {"agree": 5, "disagree": 0}, "on_each_pair's_order": {"agree": 7, "disagree": 2, "too_close_to_tell": 1}, "mean_difference": -0.0686, "mean_absolute_difference_as_percent_of_the_mean_size": 15.9, "mean_absolute_difference_in_changes_between_members_as_percent_of_their_mean_size": 58.4}}}, {"quantity": "adsorption energy at the step's foot, in eV", "methods_and_checks": ["Plane-wave PAW in the DFT code. Sites and paths were searched on a learned potential that was corrected to each member's first method, and were converged in every semilocal one, while any hybrid's values are single points. The steps lie only four to six rows apart, and wider terraces weren't tried. That, the slab's thinness and its k-mesh can each move a small value by a large part of itself. An adsorption energy is from the clean slab and the free atom, and is negative where the atom binds. Against 26 measured adsorption energies of metal atoms, nearly all on metals, r²SCAN+rVV10's median error is 26% (0.53 eV; always guessing the measured median gives 15%), and it binds too strongly in 21. That misses our mark of 10%."], "members": [{"member": "V(110)", "note": "Its own record lists a doubt.", "PBEsol": -8.013, "r²SCAN+rVV10": -7.615, "RPBE": -6.639}, {"member": "Fe(110)", "RPBE": -5.731, "r²SCAN+rVV10": -7.021}, {"member": "Nb(110)", "note": "Its own record lists a doubt.", "PBEsol": -7.79, "r²SCAN+rVV10": -7.61, "RPBE": -6.461}, {"member": "Mo(110)", "note": "Its own record lists a doubt.", "r²SCAN+rVV10": -7.06, "PBEsol": -7.334, "RPBE": -5.929}, {"member": "Ta(110)", "note": "Its own record lists a doubt.", "PBEsol": -8.124, "r²SCAN+rVV10": -8.016, "RPBE": -6.788}, {"member": "W(110)", "note": "Its own record lists a doubt.", "r²SCAN+rVV10": -7.18, "PBEsol": -7.443, "RPBE": -6.031}], "agreement": {"margin": 0.02, "all methods": {"on_each_member's_sign": {"agree": 6, "disagree": 0}, "on_each_pair's_order": {"agree": 14, "disagree": 0, "too_close_to_tell": 1}}, "RPBE against r²SCAN+rVV10": {"on_each_member's_sign": {"agree": 6, "disagree": 0}, "on_each_pair's_order": {"agree": 14, "disagree": 0, "too_close_to_tell": 1}, "mean_difference": 1.15, "mean_absolute_difference_as_percent_of_the_mean_size": 15.6, "mean_absolute_difference_in_changes_between_members_as_percent_of_their_mean_size": 26.3}, "PBEsol against r²SCAN+rVV10": {"on_each_member's_sign": {"agree": 5, "disagree": 0}, "on_each_pair's_order": {"agree": 9, "disagree": 0, "too_close_to_tell": 1}, "mean_difference": -0.245, "mean_absolute_difference_as_percent_of_the_mean_size": 3.3, "mean_absolute_difference_in_changes_between_members_as_percent_of_their_mean_size": 28.7}}}]}